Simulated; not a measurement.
{"formula": "Na2NbF6", "space_group": "P4_2/mnm", "property": "electronic permittivity and Born charges", "method": {"name": "HSE06 perturbation theory, with the ions held, on the structure from r²SCAN, in its magnetic order", "program": "dft", "known_error": "In our tests of HSE06 on 15 magnetic insulators, beside four in which it gave no value or didn't finish, the electronic permittivity was typically 6% from the measured one, and no crystal's mean error was much over 10%, except in two compounds of Eu, whose values were 20 and 51% too high, but no tested crystal had a moment on a 4d or 5d metal."}, "notes": ["The indices and the reflectance, at normal incidence, hold well below the gap and above the vibrations, and the polarisability is by Clausius and Mossotti's relation. A single permittivity is a mean over directions, and the single index and the reflectance follow from the mean electronic permittivity. The principal indices are listed lowest first, and the birefringence is their spread.", "Tensors have x along a and y in the plane of a and b, and a Born tensor is that of the atom at its site's listed position, with a row for each direction of the field. An element's sites are numbered in the structure's order.", "The remaining notes are on the crystal's structure and ground state.", "r²SCAN can choose the wrong magnetic order, or give one to a crystal that really has none."], "caution": "Some of these results are doubtful; see the notes after them.", "values": {"electronic_permittivity": 1.99, "refractive_index": 1.41, "principal_refractive_indices": [1.404, 1.404, 1.42], "birefringence": 0.016, "reflectance_below_the_gap": 0.029, "electronic_polarisability_Å3_per_formula_unit": 7.58, "electronic_permittivity_tensor": [[1.97, 0, 0], [0, 1.97, 0], [0, 0, 2.02]], "born_charges_e": [{"site": "Na", "mean": 1.12, "tensor": [[1.1, 0.04, 0], [0.04, 1.1, 0], [0, 0, 1.16]]}, {"site": "Nb", "mean": 4.16, "tensor": [[4.1, 0.43, 0], [0.43, 4.1, 0], [0, 0, 4.27]]}, {"site": "F1", "mean": -1.08, "tensor": [[-1.3, -0.67, 0], [-0.67, -1.3, 0], [0, 0, -0.65]]}, {"site": "F2", "mean": -1.06, "tensor": [[-0.92, -0.25, -0.43], [-0.25, -0.92, -0.43], [-0.39, -0.39, -1.33]]}]}, "structure": {"cell": {"a": 4.997, "c": 10.28}, "sites": [["Na", "4e", 0, 0, 0.3326], ["Nb", "2a", 0, 0, 0], ["F", "4f", 0.275, 0.275, 0], ["F", "8j", 0.3142, 0.3142, 0.3517]], "relaxed_in": "r²SCAN", "starting_structure": "a measured one from the Crystallography Open Database"}, "ground_state": {"method": "r²SCAN", "program": "dft", "energy_above_hull_meV_per_atom": 8, "magnetic_order": "ferromagnetic", "kind_of_order_is_decided_in_this_method": false}, "notes_on_the_results": {"notes": ["Where the gap without exact exchange is narrow or closed, as it is here, HSE06's electronic permittivity can be far off.", "The structure's stability wasn't tested in HSE06. In r²SCAN a vibration at Γ is imaginary, at 99i cm⁻¹.", "The remaining notes are on the crystal's structure and ground state.", "The magnetic order is undecided, since the lowest states are too close to rank with confidence.", "Without a U, the gap in r²SCAN of a compound with moments on an open d shell can be several times too narrow."]}, "run_times": {"this_property": ["HSE06 single point (18 atoms, 36 k-points, spin-polarised): 41 s on 16 vCPUs (Intel Xeon).", "HSE06 DFPT permittivity and Born charges with their ground state (18 atoms, 36 k-points, further k-points of its own for the field's response, spin-polarised): 5.7 min on 32 vCPUs (Intel Xeon).", "Together these used 3.2 vCPU-hours."]}}